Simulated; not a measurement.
{"step": "CH3N(CH)CH2* → CH3N(CH)CH* + H*", "face": "Ni(111)", "about": "Part of a network of reactions for the thermal atomic layer deposition of Ni on itself. The slab was cut from the crystal at rev-vdW-DF2's lattice (a = 3.497 Å), and is 6.1 Å thick, with its lowest 50% of atoms held. It's a magnet in rev-vdW-DF2, with up to 0.7 μB on an atom, and the learned potentials that proposed its structures take no spin. In rev-vdW-DF2's tests of this slab with Cl, CO and an adatom, a finer k-mesh than the energies' moved an energy of adsorption by up to 0.01 eV (0.8%), a wider cell (where the site was the same) by 0.007 eV (0.4%), and more held layers by 0.01 eV (0.6%), where the percentages are of those energies' mean size. r²SCAN+rVV10 makes the clean slab a stronger magnet than rev-vdW-DF2 does (0.81 μB an atom against 0.65), and can stand apart on it: counted from CH₄ and H₂, it puts a C atom 0.48 eV higher, against at most 0.13 on the pure metals without spin.", "method": "Plane-wave PAW DFT in our DFT code. rev-vdW-DF2 made the structures and vibrations, from starts that learned potentials proposed, and r²SCAN+rVV10, optB88-vdW and RPBE are single points on those structures. optB88-vdW is close kin to rev-vdW-DF2, so their agreement shows little, and RPBE has no dispersion, so it binds large fragments too weakly. A star marks what is adsorbed. Each fragment is alone in its cell on a clean face, where a film that grows is crowded and rough. Energies are electronic, with no zero-point energy unless they say so. The slab is Ni64, with its lowest 32 atoms held, in a cell of 0.85 nm² by 22.5 Å, with a dipole correction. Its k-mesh is 2×2 shifted for structures and 3×3 shifted for energies, which are extrapolated from a Gaussian smearing of 0.2 eV. Each energy had a search for lower electronic states. rev-vdW-DF2's also tested for a magnet, and the other methods have spin only where it found one. Wavenumbers are with the slab held still, so by the reduced mass the stretch of a bond to one of its atoms is too low, by up to about half where that atom is much the lighter. Reactants and products are each at their lowest found, and apart, from runs that aren't among those timed here. Atoms count as bonded within 1.22 times the sum of their covalent radii plus 0.1 Å, and hollows of different stacking aren't told apart.", "search": "The learned potential PET-MAD began 18 scans and 40 guesses with the bonds half made, and refined the lowest, which it also tried at 24 other places. Another learned potential climbed from 32 copies of the lowest tops. DFT tried 4 of the lowest paths, and a lower one may exist. Moves between sites and conformers are taken to be faster than the step. One calculator jumped between all these structures, which is the likely cause of any warning on its trajectory's energy.", "known_errors": ["Against 15 barriers of small molecules on Ru, Rh, Ir and NiAl, derived from measurements (three are those of functionals that match molecular beams, one of them RPBE), the mean absolute error was 0.41 eV (46% of the mean size) in rev-vdW-DF2, 0.50 (55%) in r²SCAN+rVV10, 0.35 (39%) in optB88-vdW and 0.16 (18%) in RPBE. On average rev-vdW-DF2 put the 7 from the gas 0.56 eV (77%) too low, the 5 splittings on the surface 0.29 eV (31%) too low and the 3 recombinations 0.28 eV (22%) too high. In rev-vdW-DF2, 29 differences between them of over 0.2 eV (0.87 on average) were 58% off, and 86% had the right sign. So rev-vdW-DF2 missed our pass mark (0.2 eV and 25%, with differences under 50% off and 85% right in sign). RPBE met it. Trends between faces are barely tested. No measured case had a halogen, a precursor or a large ligand, or was on Mo or a silicide.", "A random 162 steps were searched again on PET-MAD alone, about three times as hard and from another seed. In rev-vdW-DF2 its top was over 0.1 eV lower (about 14% of a typical barrier) in 24, and that much higher in 11. Only 10 of the lower ones were converged saddles that lead to the products, and those were at most 0.5 eV lower.", "As a test of the program alone, VASP made r²SCAN+rVV10 single points on the same structures for 1099 steps of smaller fragments without spin. Its barriers differed from our DFT code's by a mean 0.004 eV (0.6% of their mean size), and by at most 0.03."], "outcome": "The top is a saddle that was converged on DFT's forces, with a negative curvature along its mode. DFT relaxations from its two sides gave the structures before and after it. Those could stop at 0.05 eV/Å, so either may be a shelf and no true minimum.", "top_above_the_reactants_eV": {"rev-vdW-DF2": 0.5, "r²SCAN+rVV10": 0.51, "optB88-vdW": 0.6, "RPBE": 0.59, "range": "0.10 eV, 18% of their mean size (0.10 eV without RPBE)"}, "reaction_energy_eV": {"rev-vdW-DF2": -0.12, "r²SCAN+rVV10": -0.08, "optB88-vdW": -0.05, "RPBE": -0.07, "range": "0.07 eV, of values near zero (0.07 eV without RPBE)", "signs": "agree"}, "rates": {"about": "By transition-state theory, at kT/h over the highest in free energy of the top and the two sides, with no tunnelling, diffusion or count of equivalent paths. Where two fragments meet, a constant is per site, and is to be multiplied by both coverages. The adsorbate's atoms vibrate harmonically on a rigid slab, with imaginary modes and those under 50 cm⁻¹ raised to that, which understates the entropy of what is loosely bound.", "°C": [200, 300, 400], "forward": {"rev-vdW-DF2_zero_point_change_to_the_top_eV": -0.16, "rev-vdW-DF2_prefactor_over_the_top_at_300_°C_per_s": "3.2e+13", "log10_rate_constant_per_s": {"rev-vdW-DF2": [9.8, 10.5, 11.1], "r²SCAN+rVV10": [9.7, 10.5, 11.0], "optB88-vdW": [8.8, 9.7, 10.3], "RPBE": [8.9, 9.8, 10.4], "range": [1.0, 0.8, 0.8], "range_without_RPBE": [1.0, 0.8, 0.8]}}, "backward": {"rev-vdW-DF2_zero_point_change_to_the_top_eV": -0.02, "rev-vdW-DF2_prefactor_over_the_top_at_300_°C_per_s": "1.3e+13", "log10_rate_constant_per_s": {"rev-vdW-DF2": [6.6, 7.8, 8.6], "r²SCAN+rVV10": [7.0, 8.1, 8.9], "optB88-vdW": [6.4, 7.6, 8.5], "RPBE": [6.3, 7.5, 8.4], "range": [0.7, 0.6, 0.5], "range_without_RPBE": [0.6, 0.5, 0.4]}}}, "in_rev-vdW-DF2": {"apart": {"CH3N(CH)CH2*": "C to 3 Ni; N to 1 Ni; C to 1 Ni", "CH3N(CH)CH*": "C to 3 Ni (×2); N to 1 Ni", "H*": "H to 3 Ni"}, "along_the_path": {"before": {"eV_against_the_top_on_the_structures_mesh": -0.44, "parting_C4–H6_Å": 1.12, "bonded": "C to 3 Ni; N to 1 Ni; C to 2 Ni"}, "top": {"eV_against_the_top_on_the_structures_mesh": 0.0, "parting_C4–H6_Å": 1.67, "bonded": "C to 3 Ni (×2); N to 1 Ni; H to 1 Ni"}, "after": {"eV_against_the_top_on_the_structures_mesh": -0.59, "parting_C4–H6_Å": 2.82, "bonded": "C to 2 Ni; C to 3 Ni; H to 3 Ni"}}, "at_the_top": {"bonds_to_the_slab_Å": {"C1–Ni(s)": [1.87, 2.1, 2.13], "N3–Ni(s)": [2.13], "C4–Ni(s)": [1.88, 2.1, 2.21], "H6–Ni(s)": [1.5]}, "own_bonds_Å": {"C1–N3": 1.41, "N3–C4": 1.42, "N3–C7": 1.47}, "bader_charge_e": -0.47, "bader_charges_e": {"C1": 0.04, "N3": -1.07, "C4": 0.07, "C7": 0.31}, "work_function_eV": {"clean": 5.33, "with_it": 3.99}, "d_band_centre_of_the_bonded_atoms_when_clean_eV": -1.46, "moment_of_the_cell_μB": {"clean": 41.45, "with_it": 39.67}, "largest_move_of_a_slab_atom_Å": 0.11, "wavenumbers_cm-1": "828i 71 93 102 240 252 273 309 353 458 611 617 640 778 847 993 1082 1088 1127 1283 1293 1398 1432 1437 1833 2887 2932 2946 3023 3053", "structure_Å": "C1 0.00 0.00 1.46; H2 0.22 -0.83 2.16; N3 -0.93 0.87 2.06; C4 -1.20 2.15 1.50; H5 -1.75 2.76 2.23; H6 0.25 2.98 1.50; C7 -1.63 0.48 3.29; H8 -2.65 0.88 3.26; H9 -1.09 0.88 4.16; H10 -1.68 -0.61 3.34; Ni(s) 1.11 0.56 0.06; Ni(s) -0.18 -1.55 0.06; Ni(s) -1.50 0.52 0.04; Ni(s) -0.15 2.77 0.07; Ni(s) -2.64 2.70 0.08"}}, "run_times": ["a search for a fragment's poses with the learned potential PET-MAD (74 atoms): 360 s on 16 vCPUs (AMD EPYC).", "a search for a step's saddles with the learned potential PET-MAD (74 atoms): 446 s on 16 vCPUs (AMD EPYC).", "rev-vdW-DF2 search for a saddle and its ends in our DFT code, with the learned potential PET-MAD choosing the steps, 2 runs (74 atoms): 629 to 2,040 s each on 16 vCPUs (AMD EPYC, Intel Xeon).", "rev-vdW-DF2 relaxation of a slab in our DFT code (64 atoms): 78 s on 16 vCPUs (AMD EPYC).", "rev-vdW-DF2 single point on a slab in our DFT code, with a search for lower electronic states, 3 runs (64 to 74 atoms): 145 to 185 s each on 16 vCPUs (AMD EPYC, Intel Xeon).", "r²SCAN+rVV10 single point on a slab in our DFT code, with a search for lower electronic states, 2 runs (64 to 74 atoms): 504 to 550 s each on 16 vCPUs (AMD EPYC, Intel Xeon).", "optB88-vdW single point on a slab in our DFT code, with a search for lower electronic states, 2 runs (64 to 74 atoms): 158 to 386 s each on 16 vCPUs (AMD EPYC).", "RPBE single point on a slab in our DFT code, with a search for lower electronic states, 2 runs (64 to 74 atoms): 199 to 316 s each on 16 vCPUs (AMD EPYC, Intel Xeon).", "searches for saddles and their ends with a learned potential, and not DFT (74 atoms): 12 s on one shared H100.", "rev-vdW-DF2 force constants of an adsorbate by finite differences in our DFT code, 2 runs (74 atoms): 954 to 1,090 s each on 16 vCPUs (AMD EPYC, Intel Xeon)."]}